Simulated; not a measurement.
{"formula": "CrW2Te2Se4", "space_group": "Pc", "property": "phonon spectrum", "method": {"name": "harmonic phonons by finite displacements in r²SCAN+rVV10", "program": "The DFT code for the forces and phonopy 4.13 for the dynamical matrices, with our own scripts for the force constants, their interpolation and the sums", "known_error": "In our tests on crystals that r²SCAN makes magnetic metals, the highest optical frequency at Γ, without any longitudinal shift, was typically 4% from the measured one and at worst 19% (12 crystals), but it gave a stable ferromagnet (hcp Co) a large imaginary mode in two programs. Those tests had phonopy's usual interpolation, and not this one, which hasn't been tested against measurement. It's least sure for the softest sound waves, which it can make too stiff or too soft, and so for the displacements, above all in layers, chains or molecules."}, "notes": ["The force constants are from frozen waves at 8 distinct wavevectors, on a superlattice that is at least 6 Å across. The softest waves were calculated again with more k-points.", "The electrons are smeared by 0.15 eV, which weakens any anomaly that comes from the Fermi surface.", "The sums over the modes are given whether or not the crystal survives to each temperature, and leave out anharmonicity, thermal expansion, the electrons' part and the spins' part.", "The k-points can move a metal's low modes far: in our tests a denser mesh raised one by half in one metal, and made a large imaginary one real in another.", "An instability that the Fermi surface causes between the calculated wavevectors could be missed, as could a weak one to a uniform strain.", "The Debye temperature is that of a Debye spectrum with the same mean frequency, and can lie far from the usual one, which rests on the sound waves.", "Wavevectors q are in the reciprocal axes of the conventional cell.", "The values leave out spin–orbit coupling.", "The remaining notes are on the crystal's structure and ground state.", "r²SCAN+rVV10 can give a metal moments that are too large, or that the real one lacks, and can choose the wrong order."], "caution": "Some of these results are doubtful; see the notes after them.", "structure": {"cell": {"a": 20.538, "b": 3.372, "c": 5.809, "beta": 95.51}, "sites": [["Cr", "2a", 0, 0.2426, 0], ["W", "2a", 0.3397, 0.25, 0.4461], ["W", "2a", 0.6586, 0.25, 0.2216], ["Te", "2a", 0.0905, 0.2504, 0.3654], ["Te", "2a", 0.9096, 0.2502, 0.3039], ["Se", "2a", 0.2593, 0.25, 0.0852], ["Se", "2a", 0.4201, 0.25, 0.1397], ["Se", "2a", 0.5782, 0.25, 0.528], ["Se", "2a", 0.739, 0.2499, 0.5825]], "relaxed_in": "r²SCAN+rVV10", "starting_structure": "a calculated one from the Alexandria database"}, "values": {"has_imaginary_modes": null, "highest_frequency_cm-1": 303, "optical_frequencies_at_gamma_cm-1": [16, 17, 18, 18, 32, 32, 75, 84, 86, 86, 95, 96, 108, 109, 118, 120, 120, 128, 129, 136, 137, 172, 172, 172, 173, 188, 189, 206, 209, 211, 218, 220, 224, 224, 234, 234, 240, 242, 242, 243, 243, 250, 250, 250, 251, 252, 260, 260, 269, 302, 303], "frequencies_at_zone_boundary_cm-1": {"q = (1/2, 0, 0)": [9, 9, 10, 11, 17, 19, 20, 20, 37, 78, 84, 86, 86, 95, 96, 108, 109, 118, 120, 120, 128, 129, 136, 137, 172, 172, 172, 173, 188, 189, 206, 209, 210, 218, 220, 224, 224, 234, 234, 242, 242, 243, 243, 243, 250, 250, 250, 252, 252, 260, 260, 270, 302, 303], "q = (0, 1/2, 0)": [49, 79, 85, 90, 91, 95, 107, 107, 108, 108, 110, 110, 112, 112, 118, 120, 123, 123, 124, 124, 130, 136, 136, 140, 198, 198, 200, 200, 207, 207, 210, 210, 213, 213, 213, 213, 215, 215, 232, 240, 240, 241, 241, 241, 246, 246, 246, 246, 256, 256, 256, 257, 257, 258], "q = (1/2, 1/2, 0)": [49, 79, 85, 90, 91, 95, 107, 107, 108, 108, 110, 110, 112, 112, 118, 120, 123, 123, 124, 124, 130, 136, 136, 140, 198, 198, 200, 200, 207, 207, 210, 210, 213, 213, 213, 213, 215, 215, 232, 240, 240, 241, 241, 241, 246, 246, 246, 246, 256, 256, 256, 257, 257, 258], "q = (0, 0, 1/2)": [56, 56, 58, 58, 65, 65, 66, 66, 71, 71, 73, 73, 87, 87, 96, 96, 108, 108, 109, 109, 118, 118, 125, 125, 181, 181, 182, 182, 202, 202, 204, 204, 220, 220, 221, 221, 221, 221, 233, 233, 239, 239, 239, 239, 260, 260, 262, 262, 266, 266, 273, 273, 274, 274], "q = (1/2, 0, 1/2)": [56, 56, 58, 58, 65, 65, 66, 66, 71, 71, 73, 73, 87, 87, 96, 96, 108, 108, 109, 109, 118, 118, 125, 125, 181, 181, 182, 182, 202, 202, 204, 204, 220, 220, 221, 221, 221, 221, 233, 233, 239, 239, 239, 239, 260, 260, 262, 262, 266, 266, 273, 273, 274, 274], "q = (0, 1/2, 1/2)": [85, 85, 88, 88, 95, 95, 96, 96, 103, 103, 113, 113, 117, 117, 120, 120, 128, 128, 129, 129, 138, 138, 149, 149, 188, 188, 189, 189, 206, 206, 209, 209, 219, 219, 223, 223, 223, 223, 234, 234, 234, 234, 241, 241, 247, 247, 250, 250, 250, 250, 260, 260, 260, 260], "q = (1/2, 1/2, 1/2)": [85, 85, 88, 88, 95, 95, 96, 96, 103, 103, 113, 113, 117, 117, 120, 120, 128, 128, 129, 129, 138, 138, 149, 149, 188, 188, 189, 189, 206, 206, 209, 209, 219, 219, 223, 223, 223, 223, 234, 234, 234, 234, 241, 241, 247, 247, 250, 250, 250, 250, 260, 260, 260, 260]}, "dispersion_cm-1": {"(ζ, 0, 0)": {"ζ = 0": [0, 0, 0, 16, 17, 18, 18, 32, 32, 75, 84, 86, 86, 95, 97, 108, 109, 117, 121, 121, 128, 129, 136, 137, 172, 172, 172, 173, 188, 189, 206, 209, 211, 218, 220, 224, 224, 234, 234, 240, 242, 242, 243, 243, 250, 250, 250, 251, 252, 260, 260, 269, 302, 303], "ζ = 1/4*": [5, 5, 9, 14, 14, 19, 20, 26, 36, 77, 84, 86, 86, 95, 96, 108, 109, 118, 120, 120, 128, 129, 136, 137, 172, 172, 172, 173, 188, 189, 206, 209, 211, 218, 220, 224, 224, 234, 234, 241, 242, 242, 243, 243, 250, 250, 250, 252, 252, 260, 260, 270, 302, 303], "ζ = 1/2": [9, 9, 10, 11, 17, 19, 20, 20, 37, 78, 84, 86, 86, 95, 96, 108, 109, 118, 120, 120, 128, 129, 136, 137, 172, 172, 172, 173, 188, 189, 206, 209, 210, 218, 220, 224, 224, 234, 234, 242, 242, 243, 243, 243, 250, 250, 250, 252, 252, 260, 260, 270, 302, 303]}, "(0, ζ, 0)": {"ζ = 0": [0, 0, 0, 16, 17, 18, 18, 32, 32, 75, 84, 86, 86, 95, 97, 108, 109, 117, 121, 121, 128, 129, 136, 137, 172, 172, 172, 173, 188, 189, 206, 209, 211, 218, 220, 224, 224, 234, 234, 240, 242, 242, 243, 243, 250, 250, 250, 251, 252, 260, 260, 269, 302, 303], "ζ = 1/4*": [35, 53, 56, 57, 66, 67, 76, 86, 89, 89, 93, 99, 106, 113, 113, 116, 121, 122, 124, 128, 129, 129, 136, 136, 180, 181, 198, 198, 200, 201, 203, 203, 211, 211, 212, 218, 218, 221, 226, 237, 237, 240, 243, 243, 243, 244, 251, 258, 259, 260, 261, 265, 279, 280], "ζ = 1/2": [49, 79, 85, 90, 91, 95, 107, 107, 108, 108, 110, 110, 112, 112, 118, 120, 123, 123, 124, 124, 130, 136, 136, 140, 198, 198, 200, 200, 207, 207, 210, 210, 213, 213, 213, 213, 215, 215, 232, 240, 240, 241, 241, 241, 246, 246, 246, 246, 256, 256, 256, 257, 257, 258]}, "(0, 0, ζ)": {"ζ = 0": [0, 0, 0, 16, 17, 18, 18, 32, 32, 75, 84, 86, 86, 95, 97, 108, 109, 117, 121, 121, 128, 129, 136, 137, 172, 172, 172, 173, 188, 189, 206, 209, 211, 218, 220, 224, 224, 234, 234, 240, 242, 242, 243, 243, 250, 250, 250, 251, 252, 260, 260, 269, 302, 303], "ζ = 1/4*": [24, 32, 33, 37, 41, 44, 53, 63, 64, 76, 87, 89, 90, 91, 91, 98, 100, 103, 106, 122, 126, 127, 132, 133, 175, 175, 183, 184, 186, 187, 210, 212, 215, 219, 220, 221, 225, 232, 232, 235, 236, 239, 241, 241, 255, 255, 257, 257, 258, 261, 262, 270, 293, 294], "ζ = 1/2": [56, 56, 58, 58, 65, 65, 66, 66, 71, 71, 73, 73, 87, 87, 96, 96, 108, 108, 109, 109, 118, 118, 125, 125, 181, 181, 182, 182, 202, 202, 204, 204, 220, 220, 221, 221, 221, 221, 233, 233, 239, 239, 239, 239, 260, 260, 262, 262, 266, 266, 273, 273, 274, 274]}}, "density_of_states": {"bin_width_cm-1": 20, "percent_of_modes": [0, 2, 3, 5, 12, 11, 11, 1, 2, 7, 15, 11, 13, 7, 1, 0]}, "mean_frequency_cm-1": 171, "mean_frequency_by_element_cm-1": {"Cr": 211, "W": 162, "Te": 112, "Se": 196}, "debye_temperature_of_the_mean_frequency_K": 329, "widest_gap_cm-1": 23, "branch_groups": [{"branches": 24, "range_cm-1": [0, 149], "kinetic_energy_percent": {"Te": 46, "W": 29, "Se": 21}}, {"branches": 30, "range_cm-1": [172, 303], "kinetic_energy_percent": {"Se": 63, "Cr": 17, "W": 17}}], "zero_point_energy_meV_per_atom": 31.9, "vibrational_free_energy_meV_per_atom": {"50 K": 31, "100 K": 27, "200 K": 9, "298 K": -21, "600 K": -154, "1000 K": -391}, "vibrational_entropy_J_per_K_mol_atoms": {"50 K": 3.6, "100 K": 11.2, "200 K": 24.3, "298 K": 33.3, "600 K": 50.2, "1000 K": 62.8}, "isochoric_heat_capacity_J_per_K_mol_atoms": {"50 K": 6.9, "100 K": 15.4, "200 K": 21.7, "298 K": 23.4, "600 K": 24.5, "1000 K": 24.8}, "isochoric_specific_heat_at_298_K_J_per_g_K": 0.212, "mean_on_site_force_constant_N_per_m": {"Cr": 148, "W": 349, "Te": 111, "Se": 195}, "rms_displacement_along_one_axis_at_298_K_Å": null, "rms_displacement_along_one_axis_at_0_K_Å": null, "rms_displacement_by_axis_at_298_K_Å": null}, "ground_state": {"method": "r²SCAN+rVV10", "program": "dft", "energy_above_hull_meV_per_atom": 82, "magnetic_order": "antiferromagnetic"}, "notes_on_the_results": {"notes": ["For the interpolation, each force constant is shared among its pair's periodic images, with weights that fall as the seventh power of their distance, and the shares are then adjusted to meet Born and Huang's conditions of rotational invariance and zero stress. That leaves the modes at the superlattice's own wavevectors as they were calculated.", "The zone's boundary is listed only where a wave doubles the cell. The softest mode there has 50% of its kinetic energy on W and 43% on Se, and moves the atoms mostly along c.", "A mode at Γ or on the zone's boundary is too soft, beside the calculation's noise, to be sure of its frequency or that it's real, so the displacements are unsettled and may be far off, and the sums at 50 to 200 K are less sure than the rest.", "It's calculated as a metal, without LO–TO splitting, so if the real crystal has a gap, the top of each band of modes may be too low.", "The forces are those of its calculated antiferromagnetic order at 0 K.", "The dispersion's lines are in the reciprocal axes of the conventional cell, and run from Γ up to the wave that doubles the primitive cell. A point with * is interpolated, which is least sure for the lowest branches, and can make a real mode imaginary, or an imaginary one real. On a superlattice under 10 Å across, a low mode with * can be off by half or more, as one was in our test of HfVGe.", "The remaining notes are on the crystal's structure and ground state.", "The crystal's structure is within 0.1 Å of space group R3m.", "The crystal's relaxation began in space group P3m1 with 9 atoms in the primitive cell, and didn't keep that symmetry.", "The ground state's bands, in r²SCAN+rVV10, touch or overlap only slightly, and that functional can close a real gap."]}, "run_times": {"this_property": ["r²SCAN+rVV10 single point, 245 runs (spin-polarised): from 2.6 min (36 atoms, 72 k-points) to 12 min (72 atoms, 36 k-points) on 16 vCPUs, summing to 25 h.", "r²SCAN+rVV10 single point, 27 runs (72 atoms, 60 k-points, spin-polarised): 5.0 to 7.8 min each on 32 vCPUs (AMD EPYC), summing to 3.0 h.", "phonopy, phonon spectrum and thermal properties from given force constants (18 atoms): 3 s on 4 vCPUs (AMD EPYC).", "phonopy, phonon spectrum and thermal properties from given force constants (18 atoms): 3 s on 1 vCPU (Intel Xeon).", "phonopy, phonon density of states from given force constants (18 atoms): 1 s on 1 vCPU (Intel Xeon).", "phonopy, phonon dispersion from given force constants (18 atoms): 1 s on 1 vCPU (Intel Xeon).", "Together these used 500 vCPU-hours."]}}